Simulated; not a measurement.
{"what": "The least recoil energy that knocks GaF off a surface, as in sputtering and in the ion step of plasma atomic layer etching", "surface": "bare amorphous InGaZnO₄, then modified (added HF: 2 in the cell, or 1.7 per nm²)", "kick": "It's given to the group GaF, led by its Ga, along the outward normal. All its atoms get the same velocity, whereas a real collision usually hits one. Of a recoil of the Ga alone, only 79% would be the motion of the group as a whole, so its threshold could be quite different.", "series": "Other records change the material, its ending, the modifier, its coverage, the kicked atoms or the angle.", "method": "Born–Oppenheimer molecular dynamics in plane-wave PAW DFT, with r²SCAN in VASP, a cutoff of 400 eV and no dipole correction. It has Γ alone, Gaussian smearing of 0.08 eV, whose free energy it follows, and the PAW files F, Ga_d, H, In_d, O and Zn.", "search": "The kicked atoms are given one common velocity, and the rest start still, at 0 K. Velocity Verlet moves them on VASP's forces, with no thermostat and a time step that keeps each move under about 0.1 Å. As bonds stretch, the electrons are solved again from spin-polarised starts, and a lower state is taken. A trial near the threshold then goes back to about where that state became the lower. The energy that it still gains is added to the outward motion of the kicked atoms and their ligands. A trial ends once the leading atom has turned back, or has come clear, with whatever it carries, by 2.5 Å more than the covalent radii's sum and at least 4 Å, or by 0.8 Å less once it's over the whole slab and pulled by under 0.2 eV/Å. One that does neither in 1.6 ps or 700 steps, or that nears the slab's next image, counts as not leaving. One that is clear counts as leaving if it has energy to spare. That is its kinetic energy along the normal, less the binding that remains and the numerical drift of the total energy, of which a hot molecule, or one with atoms that weren't kicked, is charged only its rise's share. The binding comes from the slab and the fragment calculated apart, each neutral and as it stands. Kicks are tried until one that takes it off and one that doesn't lie within 6%. That assumes that a stronger kick never does less, which can fail where the atom runs into others or can take them with it. Where that seemed likely, a weaker kick was tried too.", "limits": "This is one site and one direction, and counts only the first flight. What leaves is taken to be neutral, and the electrons stay in their lowest state that was found. Their total spin is free to change, which a real flight may be too quick for, and would then cost more. There are no vibrations, which would spread the threshold, and no spin–orbit coupling, which would lower it for a heavy open-shell atom. It isn't the ion energy at which sputtering begins, since an ion passes on only part of its energy, and that has to be turned outwards.", "check_against_measurements": "Three thresholds in r²SCAN were checked against electron-beam damage. A threshold's largest part is the energy to free an atom, which was checked by 24 elements' cohesive energies, without zero-point or spin–orbit terms. In r²SCAN those are a mean of 0.36 eV (6%) off, and the differences between elements 0.51 eV (25%), of which 94% have the right sign. The three thresholds meet the marks that were set beforehand, and those differences miss theirs, of 20%. Neither check has a surface of this sort, so it's unchecked.", "slab": "Ga₁₂In₁₂Zn₁₂F₂H₈O₅₁, over 116 Å². The slab was cut from a glass that the learned potential PET-MAD-S 1.6 quenched from the melt, and that r²SCAN+rVV10 relaxed to zero stress. Its lower part is held, and carries three split water molecules. That potential placed the water, and annealed the slab, and r²SCAN+rVV10 then chose among several forms. Of the surface before its modification: This is one patch of 1.2 nm² of one glass, whose sites differ from each other and from other patches'. The modified layer is the lowest, in r²SCAN+rVV10 in our DFT code, of those that learned potentials proposed after 4,289 trial structures. A plasma leaves a layer that is less ordered, and often thicker. Its lattice is r²SCAN+rVV10's, from our DFT code. Its free atoms were relaxed in r²SCAN in VASP, to a largest force of 0.04 eV/Å.", "threshold_in_r²SCAN": {"eV": 14.9, "between_eV": [14.5, 15.3], "found": "as the middle of those two kicks, to within 2.7%", "the_Ga_leaves_just_above_it_as": "GaFO"}, "the_kicked_atoms": {"about": "In r²SCAN, before the kick. Bonds are judged by distance, up to 1.25 times the covalent radii's sum, but none is counted between a compound's cations, and only one for an H on a non-metal. Bader's charges scatter by about 0.1 e between like atoms.", "kicked_mass_Da": 88.7, "depth_of_the_Ga_under_the_highest_atom_Å": 1.76, "bonds_to_the_rest_Å": {"Ga–O": [1.81, 1.88, 1.88]}, "bonds_within_the_group_Å": {"Ga–F": [1.78]}, "Bader_charges_e": {"the_kicked_Ga": 1.94, "the_whole_group": 1.2, "mean_of_the_atoms_that_hold_it": {"O": -1.27}}, "the_slab's_gap_on_these_k_points_eV": 1.99}, "frozen_removal_energy": {"about": "The energy to take the kicked atoms far away with every atom frozen, theirs and the slab's, as single points on the r²SCAN structure. The slab and the free atoms are each neutral, and each the lowest that a few starting spins led to. The other methods start from r²SCAN's electronic states, and only rVV10 has long-range dispersion. Nothing relaxes, so it's more than a desorption energy.", "eV": {"r²SCAN": 8.07, "r²SCAN+rVV10": 8.31, "PBEsol": 7.94, "RPBE": 6.54, "HSE06": 8.07}, "the_methods": "agree that it costs energy", "spread_eV": 1.77, "spread_%_of_r²SCAN's": 21.9, "moments_in_r²SCAN_μB": {"free GaF": 0, "the slab that is left": 2.0}}, "trials_in_r²SCAN": [{"kick_eV": 11.6, "outcome": "the Ga turned back", "after_fs": 229, "steps_calculated": 155, "highest_rise_of_the_group's_centre_Å": 2.48, "drift_of_the_total_energy_%_of_the_kick": 4.1}, {"kick_eV": 14.5, "outcome": "the Ga turned back", "after_fs": 236, "steps_calculated": 158, "highest_rise_of_the_group's_centre_Å": 3.77, "gained_by_changes_of_spin_state_eV": 0.01, "drift_of_the_total_energy_%_of_the_kick": 1.6}, {"kick_eV": 15.3, "outcome": "GaFO leaves", "after_fs": 238, "steps_calculated": 160, "highest_rise_of_the_group's_centre_Å": 5.28, "kinetic_energy_along_the_normal_eV": 0.59, "binding_that_remains_eV": 0.07, "spare_eV": 0.41, "gained_by_changes_of_spin_state_eV": 0.02, "drift_of_the_total_energy_%_of_the_kick": 1.9}, {"kick_eV": 18.12, "outcome": "GaF leaves", "after_fs": 104, "steps_calculated": 70, "highest_rise_of_the_group's_centre_Å": 4.48, "kinetic_energy_along_the_normal_eV": 5.23, "binding_that_remains_eV": 0.07, "spare_eV": 5.06, "gained_by_changes_of_spin_state_eV": 0.02, "drift_of_the_total_energy_%_of_the_kick": 0.8}], "the_slowest_flight_that_left": {"about": "In r²SCAN, after the kick of 15.3 eV. The rise, the kinetic energy and the pull are along the normal, for the centre of mass of the kicked atoms with any ligands that hung on them, less any that have broken away. Their moment is that within the PAW spheres, which hold only part of it.", "columns": ["fs", "rise_Å", "kinetic_energy_eV", "the_cell's_potential_energy_eV", "pull_back_eV_per_Å", "moment_μB"], "rows": [[10.3, 0.58, 13.64, 1.54, 4.65, 0.0], [19.3, 1.05, 11.17, 3.52, 5.75, 0.0], [29.8, 1.53, 8.38, 5.55, 5.7, 0.0], [41.8, 2.0, 5.84, 7.23, 4.68, 0.16], [58.3, 2.53, 3.77, 8.68, 3.39, 0.25], [77.8, 3.02, 2.32, 9.07, 1.9, 0.16], [101.8, 3.52, 1.72, 9.38, 1.72, 0.15], [130.3, 4.01, 1.08, 10.57, 0.07, 0.2], [166.3, 4.5, 0.64, 10.26, -0.09, 0.06], [210.95, 5.01, 0.52, 9.63, -1.72, 0.0]], "hardest_pull_eV_per_Å": 5.9, "at_a_rise_of_Å": 1.27, "as_GaFO_comes_clear": {"angle_from_the_normal_deg": 58, "kinetic_energy_of_its_sideways_motion_eV": 1.48, "kinetic_energy_of_its_rotation_and_vibration_eV": 0.16, "kinetic_energy_of_the_slab_eV": 2.92, "largest_move_of_an_atom_of_the_slab_Å": 3.13}}, "tests_of_the_method": {"The frozen removal energy in r²SCAN on a shifted 2×2 mesh": {"eV": 8.08, "difference_eV": 0.01, "difference_%": 0.1}, "The frozen removal energy in r²SCAN with harder or semicore PAW files at 600 eV": {"eV": 8.03, "difference_eV": -0.04, "difference_%": -0.5}}, "structure": {"about": "In Å, with atoms counted from 0.", "cell": [[10.829, 0.0, 0.0], [0.318, 10.751, 0.0], [0.0, 0.0, 26.0]], "symbols": ["O", "O", "Zn", "Zn", "O", "In", "In", "O", "O", "O", "Zn", "O", "O", "In", "Ga", "Ga", "O", "O", "O", "O", "O", "Zn", "O", "In", "In", "O", "O", "O", "O", "In", "O", "In", "Zn", "O", "Ga", "Zn", "In", "O", "Zn", "O", "O", "H", "H", "O", "H", "H", "O", "H", "H", "In", "O", "O", "O", "O", "Ga", "O", "O", "Zn", "O", "O", "Ga", "O", "O", "O", "O", "Ga", "Ga", "In", "Zn", "O", "Zn", "In", "In", "Ga", "O", "O", "O", "O", "Ga", "O", "O", "Zn", "O", "Zn", "O", "O", "O", "O", "O", "Ga", "O", "Ga", "Ga", "H", "F", "F", "H"], "positions": [[8.868, 9.608, 3.05], [4.489, 2.702, 5.114], [3.717, 7.121, 3.902], [6.086, 3.032, 4.03], [6.423, 4.947, 3.963], [3.377, 4.463, 5.578], [2.622, 1.39, 5.402], [1.716, 3.176, 5.243], [3.888, 10.652, 4.162], [0.259, 7.92, 5.051], [0.766, 6.134, 4.088], [2.601, 5.678, 4.016], [10.501, 5.272, 5.447], [7.698, 0.346, 4.124], [4.83, 9.322, 5.173], [9.493, 8.29, 4.071], [5.386, 7.717, 4.442], [3.435, 8.628, 6.243], [8.09, 4.944, 6.619], [6.345, 10.305, 5.376], [8.415, 7.617, 5.45], [1.709, 9.127, 5.236], [9.246, 10.39, 5.787], [6.727, 6.307, 5.645], [10.23, 7.105, 6.838], [7.258, 2.042, 5.269], [2.184, 5.177, 7.183], [3.678, 0.929, 7.12], [9.913, 2.411, 6.734], [0.573, 3.853, 6.89], [4.987, 5.459, 6.582], [7.68, 9.351, 6.783], [4.381, 7.154, 7.381], [0.994, 0.127, 5.881], [10.218, 0.599, 6.681], [8.079, 2.971, 6.749], [5.629, 1.426, 6.6], [6.286, 7.765, 7.385], [2.419, 8.978, 7.968], [6.467, 2.804, 7.964], [10.09, 6.826, 2.95], [9.985, 6.903, 2.0], [9.552, 5.044, 5.396], [6.706, 1.677, 2.732], [6.159, 1.301, 2.038], [6.772, 5.285, 3.134], [2.513, 8.651, 3.381], [1.832, 8.44, 2.737], [3.297, 10.146, 3.561], [2.305, 5.421, 9.23], [0.558, 8.512, 7.884], [3.218, 7.325, 8.889], [10.413, 5.525, 8.189], [7.14, 5.726, 9.19], [10.226, 9.302, 9.077], [8.743, 8.317, 8.402], [6.569, 0.089, 7.988], [5.682, 4.58, 8.316], [2.828, 10.268, 9.315], [1.508, 2.397, 8.384], [2.937, 1.247, 8.785], [9.985, 0.341, 8.558], [4.235, 4.652, 9.638], [4.3, 1.756, 9.952], [8.966, 3.383, 9.229], [8.664, 5.028, 8.43], [7.063, 7.592, 9.225], [6.362, 1.26, 9.625], [3.804, 8.442, 10.387], [2.538, 8.743, 11.796], [9.006, 0.152, 11.374], [2.023, 2.96, 12.134], [10.7, 2.132, 9.661], [4.703, 3.381, 10.885], [6.092, 9.123, 13.259], [7.985, 7.842, 11.047], [1.227, 1.394, 11.19], [10.438, 6.821, 12.668], [8.277, 3.392, 10.981], [7.465, 10.745, 11.102], [1.088, 4.162, 10.584], [0.776, 8.089, 11.888], [9.396, 1.993, 11.413], [1.908, 10.356, 11.065], [3.884, 3.501, 12.486], [6.519, 2.976, 10.944], [5.687, 8.558, 10.128], [9.014, 4.965, 11.596], [10.622, 9.562, 10.891], [8.605, 6.67, 12.285], [0.673, 4.175, 13.222], [6.704, 9.14, 11.582], [10.883, 5.23, 11.718], [0.87, 4.633, 14.048], [0.934, 6.65, 10.438], [7.514, 6.636, 13.689], [6.271, 8.259, 13.663]], "held_atoms": [0, 1, 2, 3, 4, 5, 6, 7, 8, 9, 10, 11, 12, 13, 14, 15, 16, 17, 18, 19, 20, 21, 22, 23, 24, 25, 26, 27, 28, 29, 30, 31, 32, 33, 34, 35, 36, 37, 38, 39, 40, 41, 42, 43, 44, 45, 46, 47, 48], "kicked_atoms": [89, 95], "direction_of_the_kick": [0, 0, 1], "moves_of_over_0.2_Å_by_the_end_of_the_trial_at_15.3_eV": {"O 51": [0.12, 0.08, 0.28], "O 58": [-0.46, 0.16, -0.09], "O 59": [-0.11, 0.13, 0.11], "O 62": [-0.13, -0.32, -0.09], "O 63": [-0.17, -0.28, 0.11], "O 64": [0.19, 0.06, 0.3], "In 67": [-0.16, -0.29, -0.01], "Zn 68": [0.14, -0.3, 0.7], "O 69": [-0.22, 0.09, 0.26], "Zn 70": [-0.27, -0.35, 0.76], "In 71": [-0.1, 0.31, 0.01], "In 72": [-0.09, -0.25, 0.11], "Ga 73": [-0.03, -0.23, -0.02], "O 74": [-1.2, -0.01, -0.65], "O 75": [-0.39, 2.1, 2.29], "O 77": [0.7, 0.99, 3.36], "Ga 78": [-0.01, -0.31, 0.2], "O 79": [0.26, -0.67, -0.65], "O 80": [0.04, 0.99, 0.45], "Zn 81": [-0.3, 0.24, 0.33], "O 82": [-0.21, -0.5, -0.09], "O 85": [-0.05, -0.37, 0.04], "O 86": [0.48, -0.6, 0.58], "O 87": [-0.15, -0.54, 0.59], "O 88": [-0.19, -0.07, 0.08], "Ga 89": [3.01, 0.62, 5.23], "O 90": [-0.28, -0.23, 0.23], "Ga 91": [-0.09, 0.37, 0.25], "Ga 92": [-0.49, 0.02, 0.43], "H 93": [-1.21, -1.33, -0.59], "F 94": [-1.34, 0.29, 2.58], "F 95": [3.58, 0.71, 5.46], "H 96": [-1.43, 1.31, -0.2]}}, "run_times": ["r²SCAN relaxation in VASP (97 atoms): 1,033 s on 16 vCPUs (Intel Xeon).", "single point in VASP (r²SCAN), 8 runs (94 to 97 atoms): 129 to 2,658 s each on 16 vCPUs (AMD EPYC, Intel Xeon).", "single points of a free atom or molecule in VASP, in several spin states (r²SCAN), 4 runs (2 to 3 atoms): 69 to 215 s each on 16 vCPUs (AMD EPYC, Intel Xeon).", "a leg of a r²SCAN trajectory in VASP, 26 runs (97 atoms): 962 to 6,888 s each on 16 vCPUs (AMD EPYC, Intel Xeon).", "single points in VASP (r²SCAN, r²SCAN+rVV10, PBEsol, RPBE), 2 runs (95 to 97 atoms): 354 to 1,733 s each on 16 vCPUs (AMD EPYC).", "single points of a free atom or molecule in VASP, in several spin states (r²SCAN, r²SCAN+rVV10, PBEsol, RPBE) (2 atoms): 81 s on 16 vCPUs (AMD EPYC).", "r²SCAN single point in VASP, with Bader's charges by critic2 (97 atoms): 233 s on 16 vCPUs (AMD EPYC).", "single points in VASP (r²SCAN, HSE06), 2 runs (95 to 97 atoms): 1,199 to 2,265 s each on 16 vCPUs (AMD EPYC, Intel Xeon).", "single points of a free atom or molecule in VASP, in several spin states (r²SCAN, HSE06) (2 atoms): 78 s on 16 vCPUs (AMD EPYC)."]}